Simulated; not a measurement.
{"series": "Core levels after adsorption of SiBr4 on Ru(0001)", "what_changes": "how the surface is ended", "about": "These values are gathered from the members' own records, and the series may have further members that aren't given here. A pair of members is compared in the methods that have both. The methods disagree on it if two put it in opposite orders, each by more than any stated margin, and it's otherwise too close to tell if one is within that margin. Signs are counted likewise. A percentage is null where the mean size is within the margin. Agreement between methods doesn't show that they're right.", "quantities": [{"quantity": "Si 2p3/2 binding energy from the Fermi level, in eV", "methods_and_checks": ["Plane-wave PAW DFT in VASP 6.6.1, as the difference of total energies with and without a core hole, corrected on a surface for the hole's periodic images. Each functional takes the same structure, which r²SCAN+rVV10 in our DFT code relaxed, mostly from a learned potential's proposal. Each element's binding energies are tied to one measured line, so the functionals' agreement on their size shows little, and it's their changes between members that test them. The runs have a frozen core, and on our test molecules r²SCAN's 2p shifts of Al, Si, P and S were on average 6 to 7% larger than all-electron PySCF's, by up to 0.6 eV, and some metals' were off by as large a share or more. A small shift whose initial- and final-state parts nearly cancel can be off by a larger one. A member with unlike atoms of an element gives the sort that its note names. Unless the quantity names an element, that atom can be of another element from one member to the next, as the one that binds comes first. Outside metals each face has its own zero, its vacuum level, so a change of binding energy between faces includes that of their potentials, and spectra wouldn't show it as it stands. Members can differ in their site and coverage, and their own records have the known errors."], "members": [{"member": "bare Ru(0001)", "note": "2p3/2 of Si in SiBr4, bonded to 4 Br; its sort is unchecked against measurements", "r²SCAN": 101.73, "RPBE": 101.56, "PBEsol": 101.64}, {"member": "Ru(0001), with a quarter layer of O in hcp hollows (2×2)", "note": "2p3/2 of Si in SiBr4, bonded to 4 Br, and to O of the surface; its sort is unchecked against measurements", "r²SCAN": 102.17, "RPBE": 101.98, "PBEsol": 102.01}], "agreement": {"margin": 0.1, "all methods": {"on_each_member's_sign": {"agree": 2, "disagree": 0}, "on_each_pair's_order": {"agree": 1, "disagree": 0}}, "RPBE against r²SCAN": {"on_each_member's_sign": {"agree": 2, "disagree": 0}, "on_each_pair's_order": {"agree": 1, "disagree": 0}, "mean_difference": -0.18, "mean_absolute_difference_as_percent_of_the_mean_size": 0.2, "mean_absolute_difference_in_changes_between_members_as_percent_of_their_mean_size": 4.5}, "PBEsol against r²SCAN": {"on_each_member's_sign": {"agree": 2, "disagree": 0}, "on_each_pair's_order": {"agree": 1, "disagree": 0}, "mean_difference": -0.125, "mean_absolute_difference_as_percent_of_the_mean_size": 0.1, "mean_absolute_difference_in_changes_between_members_as_percent_of_their_mean_size": 15.9}}}, {"quantity": "shift from free SiBr4's Si bonded to 4 Br, in eV", "methods_and_checks": ["Plane-wave PAW DFT in VASP 6.6.1, as the difference of total energies with and without a core hole, corrected on a surface for the hole's periodic images. Each functional takes the same structure, which r²SCAN+rVV10 in our DFT code relaxed, mostly from a learned potential's proposal. Each element's binding energies are tied to one measured line, so the functionals' agreement on their size shows little, and it's their changes between members that test them. The runs have a frozen core, and on our test molecules r²SCAN's 2p shifts of Al, Si, P and S were on average 6 to 7% larger than all-electron PySCF's, by up to 0.6 eV, and some metals' were off by as large a share or more. A small shift whose initial- and final-state parts nearly cancel can be off by a larger one. A member with unlike atoms of an element gives the sort that its note names. Unless the quantity names an element, that atom can be of another element from one member to the next, as the one that binds comes first. Outside metals each face has its own zero, its vacuum level, so a change of binding energy between faces includes that of their potentials, and spectra wouldn't show it as it stands. Members can differ in their site and coverage, and their own records have the known errors."], "members": [{"member": "bare Ru(0001)", "note": "2p3/2 of Si in SiBr4, bonded to 4 Br; counted from free SiBr4's Si bonded to 4 Br; its sort is unchecked against measurements", "r²SCAN": -2.88, "RPBE": -2.9, "PBEsol": -2.66}, {"member": "Ru(0001), with a quarter layer of O in hcp hollows (2×2)", "note": "2p3/2 of Si in SiBr4, bonded to 4 Br, and to O of the surface; counted from free SiBr4's Si bonded to 4 Br; its sort is unchecked against measurements", "r²SCAN": -2.27, "RPBE": -2.33, "PBEsol": -2.16}], "agreement": {"margin": 0.1, "all methods": {"on_each_member's_sign": {"agree": 2, "disagree": 0}, "on_each_pair's_order": {"agree": 1, "disagree": 0}}, "RPBE against r²SCAN": {"on_each_member's_sign": {"agree": 2, "disagree": 0}, "on_each_pair's_order": {"agree": 1, "disagree": 0}, "mean_difference": -0.04, "mean_absolute_difference_as_percent_of_the_mean_size": 1.6, "mean_absolute_difference_in_changes_between_members_as_percent_of_their_mean_size": 6.6}, "PBEsol against r²SCAN": {"on_each_member's_sign": {"agree": 2, "disagree": 0}, "on_each_pair's_order": {"agree": 1, "disagree": 0}, "mean_difference": 0.165, "mean_absolute_difference_as_percent_of_the_mean_size": 6.4, "mean_absolute_difference_in_changes_between_members_as_percent_of_their_mean_size": 18.0}}}, {"quantity": "Br 3d5/2 binding energy from the Fermi level, in eV", "methods_and_checks": ["Plane-wave PAW DFT in VASP 6.6.1, as the difference of total energies with and without a core hole, corrected on a surface for the hole's periodic images. Each functional takes the same structure, which r²SCAN+rVV10 in our DFT code relaxed, mostly from a learned potential's proposal. Each element's binding energies are tied to one measured line, so the functionals' agreement on their size shows little, and it's their changes between members that test them. The runs have a frozen core, and on our test molecules r²SCAN's 2p shifts of Al, Si, P and S were on average 6 to 7% larger than all-electron PySCF's, by up to 0.6 eV, and some metals' were off by as large a share or more. A small shift whose initial- and final-state parts nearly cancel can be off by a larger one. A member with unlike atoms of an element gives the sort that its note names. Unless the quantity names an element, that atom can be of another element from one member to the next, as the one that binds comes first. Outside metals each face has its own zero, its vacuum level, so a change of binding energy between faces includes that of their potentials, and spectra wouldn't show it as it stands. Members can differ in their site and coverage, and their own records have the known errors."], "members": [{"member": "bare Ru(0001)", "note": "3d5/2 of Br in SiBr4, bonded to Si, and to Ru of the surface; its sort is unchecked against measurements", "r²SCAN": 70.18, "RPBE": 70.13, "PBEsol": 70.09}, {"member": "Ru(0001), with a quarter layer of O in hcp hollows (2×2)", "note": "3d5/2 of Br in SiBr4, bonded to Si, and to Ru of the surface; its sort is unchecked against measurements", "r²SCAN": 69.29, "RPBE": 69.32, "PBEsol": 69.28}], "agreement": {"margin": 0.1, "all methods": {"on_each_member's_sign": {"agree": 2, "disagree": 0}, "on_each_pair's_order": {"agree": 1, "disagree": 0}}, "RPBE against r²SCAN": {"on_each_member's_sign": {"agree": 2, "disagree": 0}, "on_each_pair's_order": {"agree": 1, "disagree": 0}, "mean_difference": -0.01, "mean_absolute_difference_as_percent_of_the_mean_size": 0.1, "mean_absolute_difference_in_changes_between_members_as_percent_of_their_mean_size": 9.0}, "PBEsol against r²SCAN": {"on_each_member's_sign": {"agree": 2, "disagree": 0}, "on_each_pair's_order": {"agree": 1, "disagree": 0}, "mean_difference": -0.05, "mean_absolute_difference_as_percent_of_the_mean_size": 0.1, "mean_absolute_difference_in_changes_between_members_as_percent_of_their_mean_size": 9.0}}}, {"quantity": "shift from free SiBr4's Br bonded to Si, in eV", "methods_and_checks": ["Plane-wave PAW DFT in VASP 6.6.1, as the difference of total energies with and without a core hole, corrected on a surface for the hole's periodic images. Each functional takes the same structure, which r²SCAN+rVV10 in our DFT code relaxed, mostly from a learned potential's proposal. Each element's binding energies are tied to one measured line, so the functionals' agreement on their size shows little, and it's their changes between members that test them. The runs have a frozen core, and on our test molecules r²SCAN's 2p shifts of Al, Si, P and S were on average 6 to 7% larger than all-electron PySCF's, by up to 0.6 eV, and some metals' were off by as large a share or more. A small shift whose initial- and final-state parts nearly cancel can be off by a larger one. A member with unlike atoms of an element gives the sort that its note names. Unless the quantity names an element, that atom can be of another element from one member to the next, as the one that binds comes first. Outside metals each face has its own zero, its vacuum level, so a change of binding energy between faces includes that of their potentials, and spectra wouldn't show it as it stands. Members can differ in their site and coverage, and their own records have the known errors."], "members": [{"member": "bare Ru(0001)", "note": "3d5/2 of Br in SiBr4, bonded to Si, and to Ru of the surface; counted from free SiBr4's Br bonded to Si; its sort is unchecked against measurements", "r²SCAN": -1.31, "RPBE": -1.44, "PBEsol": -1.25}, {"member": "Ru(0001), with a quarter layer of O in hcp hollows (2×2)", "note": "3d5/2 of Br in SiBr4, bonded to Si, and to Ru of the surface; counted from free SiBr4's Br bonded to Si; its sort is unchecked against measurements", "r²SCAN": -2.04, "RPBE": -2.1, "PBEsol": -1.94}], "agreement": {"margin": 0.1, "all methods": {"on_each_member's_sign": {"agree": 2, "disagree": 0}, "on_each_pair's_order": {"agree": 1, "disagree": 0}}, "RPBE against r²SCAN": {"on_each_member's_sign": {"agree": 2, "disagree": 0}, "on_each_pair's_order": {"agree": 1, "disagree": 0}, "mean_difference": -0.095, "mean_absolute_difference_as_percent_of_the_mean_size": 5.7, "mean_absolute_difference_in_changes_between_members_as_percent_of_their_mean_size": 9.6}, "PBEsol against r²SCAN": {"on_each_member's_sign": {"agree": 2, "disagree": 0}, "on_each_pair's_order": {"agree": 1, "disagree": 0}, "mean_difference": 0.08, "mean_absolute_difference_as_percent_of_the_mean_size": 4.8, "mean_absolute_difference_in_changes_between_members_as_percent_of_their_mean_size": 5.5}}}, {"quantity": "shift from the substrate's own line, of a surface atom that the species has changed, in eV", "methods_and_checks": ["Plane-wave PAW DFT in VASP 6.6.1, as the difference of total energies with and without a core hole, corrected on a surface for the hole's periodic images. Each functional takes the same structure, which r²SCAN+rVV10 in our DFT code relaxed, mostly from a learned potential's proposal. Each element's binding energies are tied to one measured line, so the functionals' agreement on their size shows little, and it's their changes between members that test them. The runs have a frozen core, and on our test molecules r²SCAN's 2p shifts of Al, Si, P and S were on average 6 to 7% larger than all-electron PySCF's, by up to 0.6 eV, and some metals' were off by as large a share or more. A small shift whose initial- and final-state parts nearly cancel can be off by a larger one. A member with unlike atoms of an element gives the sort that its note names. Unless the quantity names an element, that atom can be of another element from one member to the next, as the one that binds comes first. Outside metals each face has its own zero, its vacuum level, so a change of binding energy between faces includes that of their potentials, and spectra wouldn't show it as it stands. Members can differ in their site and coverage, and their own records have the known errors."], "members": [{"member": "bare Ru(0001)", "note": "3d5/2 of surface Ru bonded to 9 Ru, and to Br of the species; its sort is unchecked against measurements", "r²SCAN": -0.31, "RPBE": -0.29, "PBEsol": -0.26}, {"member": "Ru(0001), with a quarter layer of O in hcp hollows (2×2)", "note": "3d5/2 of surface Ru bonded to 9 Ru, and to Br of the species; its sort is unchecked against measurements", "r²SCAN": -0.4, "RPBE": -0.37, "PBEsol": -0.33}], "agreement": {"margin": 0.1, "all methods": {"on_each_member's_sign": {"agree": 2, "disagree": 0}, "on_each_pair's_order": {"agree": 0, "disagree": 0, "too_close_to_tell": 1}}, "RPBE against r²SCAN": {"on_each_member's_sign": {"agree": 2, "disagree": 0}, "on_each_pair's_order": {"agree": 0, "disagree": 0, "too_close_to_tell": 1}, "mean_difference": 0.025, "mean_absolute_difference_as_percent_of_the_mean_size": 7.0, "mean_absolute_difference_in_changes_between_members_as_percent_of_their_mean_size": null}, "PBEsol against r²SCAN": {"on_each_member's_sign": {"agree": 2, "disagree": 0}, "on_each_pair's_order": {"agree": 0, "disagree": 0, "too_close_to_tell": 1}, "mean_difference": 0.06, "mean_absolute_difference_as_percent_of_the_mean_size": 16.9, "mean_absolute_difference_in_changes_between_members_as_percent_of_their_mean_size": null}}}]}